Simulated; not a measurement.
{"formula": "LiTa3O8", "space_group": "P2_1/c", "property": "large polarons", "method": {"name": "r²SCAN, by Fröhlich's model and Feynman's solution of it, from the band masses, the Born charges and the vibrations at Γ", "program": "dft", "known_error": "In our tests on six simple semiconductors and halides, the electrons' coupling lay within 20% of the value that follows from measurements in five (listed by Devreese, arXiv:cond-mat/0004497) and was half of it in CuCl (whose measured phonon we took from memory), and holes, edges of d or f bands and compounds of Pb, Bi or Po weren't tested."}, "notes": ["Spin–orbit coupling is left out. Where an edge is made of the levels of Ta, other than s levels, it can change that carrier's mass severalfold, and the other values change with the mass.", "Masses are in electron masses, at the polar phonons' energy from each band edge, and α is the Fröhlich coupling. The model leaves out short-range forces, which can trap a carrier whatever its α.", "Here k is in the reciprocal vectors of the cell that is given.", "The remaining notes are on the crystal's structure and ground state.", "In a wide-gap oxide of Ti, V, Nb, Ta, Mo or W, the gap in r²SCAN is typically 0 to 15% below the measured edge of absorption, by our tests."], "values": {"electron_frohlich_coupling": 3.63, "electron_polaron_binding_meV": 311, "electron_polaron_mass_m_e": 8.2, "hole_frohlich_coupling": null, "hole_polaron_binding_meV": null, "hole_polaron_mass_m_e": null, "mean_longitudinal_polar_phonon_meV": 81}, "structure": {"cell": {"a": 7.463, "b": 5.045, "c": 15.269, "beta": 107.26}, "sites": [["Li", "4e", 0.237, 0.2438, 0.0786], ["Ta", "4e", 0.0105, 0.7405, 0.1627], ["Ta", "4e", 0.2517, 0.7431, 0.4225], ["Ta", "4e", 0.498, 0.7387, 0.1666], ["O", "4e", 0.0005, 0.0634, 0.0983], ["O", "4e", 0.0854, 0.5882, 0.7844], ["O", "4e", 0.1477, 0.0652, 0.4513], ["O", "4e", 0.2345, 0.6003, 0.1545], ["O", "4e", 0.2769, 0.085, 0.8455], ["O", "4e", 0.3544, 0.6059, 0.5392], ["O", "4e", 0.4182, 0.0669, 0.2182], ["O", "4e", 0.4605, 0.5785, 0.8985]], "relaxed_in": "r²SCAN", "starting_structure": "a calculated one from the Materials Cloud three-dimensional crystals database, as copied in the data set Massive Atomic Diversity"}, "ground_state": {"method": "r²SCAN", "program": "dft", "energy_above_hull_meV_per_atom": 0, "magnetic_order": "none"}, "notes_on_the_results": {"notes": ["ε∞ is 4.69 and ε₀ is 27.6, and 1/ε∞ − 1/ε₀, as a mean over directions, is 0.177. The longitudinal polar modes that screen most lie between 45 and 107 meV.", "Electrons, at a point near k = (0, 0.31, 0): the conductivity mass is 3.3, and α uses ⟨√m⟩² = 2.4. Summed over the polar modes, α is 3.63, and with a mean phonon of 81 meV the length √(ħ/2mω) is 4.4 Å. The polaron is bound by 311 meV, and its mass is 8.2. With the band's anisotropy, the coupling adds to the polaron's mass, to first order, as α = 4.02 would in a round band. By direction and band, the masses run from about 1.6 to 6.5 or more, so one mass stands for them only roughly. So heavy a carrier, with so short a length, may really be a small polaron, which this model doesn't describe. The band is no ellipsoid, and by a rough estimate its warping could change the polaron's mass by a tenth to a fifth.", "Holes, at the zone-boundary point k = (0.5, 0, 0): the conductivity mass is 4.9, and α uses ⟨√m⟩² = 3.8. Summed over the polar modes, α is 4.58, and with a mean phonon of 81 meV the length √(ħ/2mω) is 3.5 Å. The polaron is bound by 397 meV, and its mass is 26. With the band's anisotropy, the coupling adds to the polaron's mass, to first order, as α = 6.19 would in a round band. By direction and band, the masses run from about 1.2 to 17 or more, so one mass stands for them only roughly. The polaron's mass is unsure, since at so strong a coupling it rises steeply with any error in α, and the carrier may trap itself. The conductivity mass and the polaron's mass are unsure, since they depend on how the band is interpolated and averaged between the calculated directions. None of these numbers for the holes counts as a value, since in r²SCAN another valley at Γ, or a flat stretch of the band, lies within 0.05 eV of their edge, and the model leaves that out.", "Each band within 0.12 eV of an edge is calculated out to 0.4 Å⁻¹ from it, and interpolated smoothly between the calculated directions. The conductivity mass is from the carriers' mean squared speed in those bands, by Boltzmann's weights. Their kT is set to two fifths of the phonons' energy, so that a parabolic band's current would be carried at that energy.", "For the coupling and the range of masses, a band is taken as a parabola in each direction, which understates α and the polaron's mass where it flattens further out. Where it doesn't reach the phonons' energy, the parabola is fitted where it comes nearest to that, and is rough. In the coupling, a split-off band counts by its Boltzmann factor at 300 K, or is left out if it's over 0.04 eV away and flat in some direction. A polaron's mass is the conductivity mass times the factor that Feynman's whole solution gives for the ellipsoid that best fits its band."]}, "run_times": {"this_property": ["r²SCAN DFPT Γ-point phonons, permittivity and Born charges with their ground state (48 atoms, 18 k-points, further k-points of its own for the field's response): 3.0 min on 16 vCPUs (AMD EPYC).", "r²SCAN single point with band energies, 4 runs (48 atoms, 18 k-points): from 12 s (bands at 5 k-points) to 47 s (bands at 196 k-points) on 16 vCPUs (AMD EPYC), summing to 1.7 min.", "Together these used 74 vCPU-minutes."]}}